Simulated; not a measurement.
{"formula": "Ti7TaN8", "space_group": "Fm-3m", "property": "dilute substitutional solute", "of": {"solute": "Cu"}, "method": {"name": "r²SCAN supercell, relaxed in a fixed cell and corrected for its strain", "program": "dft", "known_error": "In pure non-magnetic metals, plain r²SCAN missed 22 measured heats of solution by 0.13 eV on average and up to 0.5, 32 changes of volume by 0.6 Å³ and up to 3.8, with transition metals' the worst, and 18 bindings with a vacancy by 0.07 eV and up to 0.2, and all three heats at saturation were 0.3 to 0.7 eV too high; no compound was checked."}, "notes": ["One atom of Cu took the place of one of Ta or Ti or N in a supercell of 96 atoms that repeats every 10.4 Å, and the atoms were relaxed in the fixed cell. Each of five unlike sites was calculated.", "No site between the atoms was calculated. Each relaxation kept its starting symmetry, so a lower form with less would have been missed. Zero-point motion and the entropy of vibrations are left out.", "An element's sites are numbered in the order in which the structure lists them.", "The values leave out spin–orbit coupling."], "structure": {"cell": {"a": 8.513}, "sites": [["Ti", "4a", 0, 0, 0], ["Ti", "24d", 0, 0.25, 0.25], ["Ta", "4b", 0.5, 0.5, 0.5], ["N", "8c", 0.25, 0.25, 0.25], ["N", "24e", 0.2483, 0, 0]], "relaxed_in": "r²SCAN", "starting_structure": "an ordered model of a disordered alloy, made by putting other elements into a structure from the Materials Project or the Crystallography Open Database and relaxing it with the learned potential PET-OMat"}, "values": {"replaces": "Ta", "heat_of_solution_from_its_element_eV": 1.22, "chemical_potential_of_the_replaced_atom_for_that_heat_from_its_element_eV": -1.56, "heat_of_solution_at_saturation_eV": 1.22, "change_of_volume_Å3_per_solute_atom": -2.0}, "ground_state": {"method": "r²SCAN", "program": "dft", "energy_above_hull_meV_per_atom": 30, "magnetic_order": "none"}, "notes_on_the_results": {"notes": ["Its heat of solution on Ta is 1.22 eV, counted from fcc Cu (space group Fm-3m). That is for the growth of the host that favours the solute most, with a chemical potential, counted from the element at 0 K, of −1.56 eV for Ta, in equilibrium with solid TiN from the Materials Project and solid TiTa₉N₁₂ from our own calculations. It would be 1.59 eV on Ti2, 1.84 eV on Ti1, 3.73 eV on N1 and 3.98 eV on N2, in the growth that favours each. So those differences aren't site preferences. In a growth in which the host is poorest in Ta, the Cu prefers the site of Ta to that of Ti2 by 0.38 eV. In a growth in which the host is poorest in Ti, the Cu prefers the site of Ta to that of Ti2 by 0.38 eV. In a growth in which the host is poorest in N, the Cu prefers the site of Ta to that of Ti2 by 0.38 eV. None of the compounds of Cu that were calculated would form first in that growth, so the heat at saturation is the same. The higher that is, the less dissolves. The host lies 30 meV per atom above its competing phases, which set the chemical potentials. Its own atoms' are on average that much higher, and one element's may be several times that, which would shift the heats.", "Relaxing moves the nearest atoms: 6 N by 0.05 Å outwards on average. By the cell's stress and the host's bulk modulus, each atom of Cu would shrink the crystal by 2.0 Å³, or 21% of a mean atom's volume. The Cu has next to no moment."]}, "run_times": {"this_property": ["Choice of a supercell: 6 s on 16 vCPUs (AMD EPYC).", "r²SCAN single point, 3 runs (16 atoms, 1,080 k-points): 57 to 68 s each on 4 vCPUs (AMD EPYC), summing to 3.2 min.", "r²SCAN single point, 10 runs (96 atoms): from 71 s (3×3×3 k-mesh, spin-polarised) to 5.9 min (180 k-points) on 16 vCPUs (AMD EPYC), summing to 29 min.", "r²SCAN relaxation in a fixed cell, 10 runs (96 atoms, 3×3×3 k-mesh): from 42 s (4 steps) to 2.4 min (7 steps) on 16 vCPUs (AMD EPYC), summing to 14 min.", "Together these used 12 vCPU-hours.", "Its runs, timed or not, include those on the perfect crystal, but not any shared ones behind its elements' energies and its competing phases."]}}